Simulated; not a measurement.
{"material": "amorphous SiO₂/largely crystalline HfO₂ with an oxide layer of 75% Ra and 25% Y", "family": "dipole layers between amorphous silica and largely crystalline hafnia", "design": {"dopant": "Ra", "codopant": "Y", "share": 25}, "added_cations_1e14_per_cm2": {"Ra": 5.44, "Y": 1.81}, "method": "Learned potentials made this structure. NEP89 quenched the two films, and PET-MAD relaxed them, and then, with every mass set to 25 u, melted the middle of the stack at 5000 K, held it at 3200 K for 4.5 ps, cooled it to 1400 K in 9 ps and then to 100 K, and relaxed it. r²SCAN at 500 eV (PAW, Γ point, dipole correction) then relaxed it for up to 12 steps, towards 0.12 eV/Å. Atoms tagged 0 stayed where the potentials put them, and those tagged 2 moved as one body. The undoped stacks' and crystalline oxides' values were calculated beforehand in the DFT code, with the same PAW files. A threshold shift is the vacuum step of a blank, which is the same stack with a layer of HfO₂, less this stack's.", "check_against_measurements": "This method missed its check: for six elements, differences between mean shifts were 0.32 V off, where 0.25 was allowed and predicting no change gives 0.44. That supports a large change's direction, and not its size. The other quantities are unchecked. No measured shift was compared for Ra. Measured with Y alone, in other stacks: −0.14 V for 0.1 nm of its oxide, and −0.22 V for 0.7 nm (Zheng et al., IEEE Transactions on Electron Devices, 2022).", "limits": "There is no silicon channel, gate metal or fixed charge, and the layer was put at the interface by hand. The potentials have no explicit long-range electrostatics. PET-MAD's energies favour large dipoles more than r²SCAN's do, so it probably exaggerates differences between layers. The slab's free faces can set its gap. The melt's height is fixed by an assumed volume for each oxide, which the added thickness mostly repeats.", "note": "This is one small glass. Its step scatters from glass to glass by 0.6 to 1.2 V, depending on the layer, so only the mean of many is a prediction. A state's shares are as the DFT code divides it among the atoms, and another division would give other shares.", "zero_of_the_shifts": "The blank only adds HfO₂ to HfO₂, which should shift nothing, yet its vacuum step lies 0.26 ± 0.05 V from that of the stack with no layer, for an unknown cause. So the zero of these shifts is unsure by about that much, and those from the blank were mostly more negative than the measured ones.", "threshold_shift_of_all_cells_V": {"mean": -0.952, "standard_error": 0.089, "cells": 128, "mean_from_the_stack_with_no_layer": -0.687}, "r2SCAN": {"vacuum_step_hafnia_less_silica_eV": -0.639, "slab_gap_eV": 3.554, "highest_filled_state_shares": {"O": 0.95, "Si": 0.0, "Hf": 0.05, "Ra": 0.0, "Y": 0.0}, "lowest_empty_state_shares": {"O": 0.43, "Si": 0.0, "Hf": 0.54, "Ra": 0.02, "Y": 0.0}, "threshold_shift_V": -0.953, "largest_force_left_eV_per_angstrom": 0.08, "dopants": {"Ra": {"effective_coordination_number": 6.25, "oxygen_bond_angstrom": 2.807, "share_of_its_oxygens_on_Si": 0.16, "share_of_its_oxygens_on_Hf": 0.9}, "Y": {"effective_coordination_number": 5.26, "oxygen_bond_angstrom": 2.263, "share_of_its_oxygens_on_Si": 0.56, "share_of_its_oxygens_on_Hf": 0.44}}, "Si_O_Si_bridges": 44, "oxygens_on_one_Si": 8, "O_O_bonds": 0}, "structure_from_the_learned_potentials": {"cell_angstrom": [10.5, 10.5, 30.0], "elements": "O O O Si O Si O Si O O O Si Si O Si O Si O O Si O O O Si Si O O O Si Si O Si O Si O Si O Si O Si O O Si O Si O O O O Si O O O O O O O O O O Si O Si O Si O O O O O Si O O O O O Hf O Hf Hf Hf Hf O O O O Hf O O Hf O O Hf O O Hf O O Hf O O O Hf O O O O Hf O Hf Hf O O O Hf O Hf O Hf O Hf O O Hf O O O O O O O O O O Hf Hf O Hf O Hf O O Hf O O O O O O Ra O Ra O Ra O Y Ra O Ra Y Ra", "tags": "00010110010111000001011011011100011010101001101101001010110000110101000111112111221121212222221222112111212122122211121211122221211211212212211211111111111111111", "positions_angstrom": [[5.747, 2.725, 7.685], [1.735, 3.892, 5.717], [0.318, 4.396, 7.863], [6.599, 2.712, 9.058], [6.294, 5.914, 7.546], [6.536, 3.005, 14.477], [2.514, 3.894, 12.885], [0.259, 4.372, 6.236], [9.318, 0.576, 5.455], [8.102, 4.845, 12.215], [5.131, 6.697, 5.45], [8.498, 6.034, 11.152], [0.498, 5.081, 9.346], [10.125, 10.018, 12.439], [8.843, 1.992, 6.115], [10.344, 5.91, 5.833], [7.461, 5.685, 8.648], [9.013, 8.357, 6.095], [1.593, 8.544, 7.819], [6.834, 10.275, 10.129], [6.5, 4.325, 5.495], [5.788, 9.149, 9.599], [0.415, 8.801, 10.318], [5.953, 2.95, 6.096], [1.557, 8.086, 9.353], [5.943, 4.497, 14.536], [3.918, 0.04, 8.682], [1.327, 4.133, 10.41], [8.767, 3.444, 12.644], [4.286, 8.978, 8.998], [9.634, 3.344, 5.625], [9.035, 6.769, 6.297], [1.346, 0.962, 8.488], [1.234, 4.348, 12.025], [6.951, 6.83, 15.467], [6.416, 5.857, 5.916], [9.635, 5.346, 10.184], [2.049, 9.017, 6.337], [7.099, 1.122, 9.194], [10.226, 0.905, 8.518], [7.281, 6.365, 10.104], [4.352, 7.884, 7.788], [3.193, 3.701, 6.445], [1.301, 6.496, 9.308], [5.813, 5.63, 15.695], [0.735, 9.336, 5.479], [3.053, 8.43, 9.968], [4.287, 2.613, 18.684], [9.304, 1.963, 7.684], [6.425, 1.976, 11.729], [8.743, 6.346, 7.87], [9.842, 10.011, 7.792], [8.038, 2.269, 11.781], [4.4, 3.028, 5.532], [8.238, 9.546, 10.447], [3.531, 5.275, 6.926], [5.802, 2.846, 10.5], [10.392, 3.469, 12.596], [7.236, 1.981, 5.78], [2.794, 10.474, 6.444], [9.833, 9.723, 6.192], [7.792, 6.409, 5.342], [9.762, 9.959, 10.88], [8.964, 7.288, 11.967], [3.943, 6.858, 6.552], [9.958, 0.87, 10.101], [7.516, 4.09, 8.964], [6.212, 4.91, 17.093], [2.828, 7.73, 5.739], [3.059, 2.506, 7.567], [2.815, 0.906, 7.797], [6.178, 0.384, 11.524], [3.91, 0.907, 16.483], [7.473, 2.402, 18.185], [6.316, 2.109, 15.772], [0.49, 8.221, 18.99], [0.491, 5.579, 24.228], [9.507, 4.844, 16.426], [8.005, 4.431, 17.943], [0.47, 2.178, 19.922], [2.242, 8.243, 23.123], [7.49, 5.58, 24.228], [6.572, 10.176, 17.062], [2.127, 8.268, 14.272], [7.491, 6.832, 22.644], [1.333, 2.264, 17.967], [9.24, 8.243, 23.126], [6.335, 0.811, 19.75], [7.488, 4.108, 22.84], [5.737, 2.992, 23.13], [0.489, 9.358, 22.84], [9.238, 4.432, 24.655], [7.491, 0.327, 24.234], [7.488, 1.581, 22.652], [4.341, 6.282, 15.504], [0.49, 0.326, 24.234], [5.745, 9.68, 24.655], [2.24, 4.429, 24.658], [4.017, 8.981, 20.315], [2.249, 2.906, 20.889], [7.493, 9.36, 22.837], [4.14, 0.005, 19.0], [0.961, 8.622, 15.84], [8.403, 6.466, 18.097], [5.735, 1.624, 24.606], [5.678, 8.277, 20.975], [2.238, 6.872, 24.596], [0.439, 9.483, 20.52], [5.74, 6.874, 24.598], [3.989, 5.579, 24.226], [8.88, 6.856, 16.115], [3.986, 4.106, 22.838], [9.238, 9.678, 24.658], [9.242, 1.622, 24.606], [2.408, 0.505, 17.661], [9.369, 8.415, 21.061], [5.681, 1.332, 17.716], [2.237, 1.619, 24.609], [2.053, 7.215, 18.392], [5.737, 4.434, 24.652], [3.873, 1.791, 20.364], [7.413, 4.438, 19.839], [9.917, 3.632, 18.687], [2.238, 2.989, 23.133], [0.49, 6.831, 22.643], [3.99, 6.832, 22.643], [2.242, 9.677, 24.653], [5.553, 2.916, 21.057], [9.242, 6.872, 24.6], [1.958, 0.51, 19.933], [2.218, 8.398, 20.984], [0.49, 1.579, 22.651], [10.265, 7.206, 14.695], [1.398, 6.586, 16.595], [9.238, 2.991, 23.132], [0.842, 4.305, 17.318], [3.987, 1.58, 22.651], [5.743, 8.243, 23.124], [9.315, 2.834, 21.025], [3.992, 0.326, 24.233], [3.994, 9.359, 22.84], [3.958, 7.534, 18.988], [7.403, 2.387, 20.353], [0.49, 4.106, 22.841], [1.828, 3.937, 15.643], [8.176, 3.07, 14.164], [5.772, 2.326, 13.181], [1.676, 5.315, 18.876], [9.868, 0.49, 19.677], [2.583, 1.803, 14.173], [9.458, 8.741, 16.545], [8.97, 0.924, 16.127], [2.478, 8.931, 17.23], [4.981, 5.44, 20.298], [1.099, 0.184, 16.022], [2.313, 5.766, 14.554], [7.592, 8.931, 19.19], [1.159, 5.901, 12.509], [9.796, 5.741, 20.574], [0.331, 7.904, 12.683], [4.969, 8.956, 15.401]]}, "structure_after_r2SCAN": {"cell_angstrom": [10.5, 10.5, 30.0], "elements": "O O O Si O Si O Si O O O Si Si O Si O Si O O Si O O O Si Si O O O Si Si O Si O Si O Si O Si O Si O O Si O Si O O O O Si O O O O O O O O O O Si O Si O Si O O O O O Si O O O O O Hf O Hf Hf Hf Hf O O O O Hf O O Hf O O Hf O O Hf O O Hf O O O Hf O O O O Hf O Hf Hf O O O Hf O Hf O Hf O Hf O O Hf O O O O O O O O O O Hf Hf O Hf O Hf O O Hf O O O O O O Ra O Ra O Ra O Y Ra O Ra Y Ra", "tags": "00010110010111000001011011011100011010101001101101001010110000110101000111112111221121212222221222112111212122122211121211122221211211212212211211111111111111111", "positions_angstrom": [[5.747, 2.725, 7.685], [1.735, 3.892, 5.717], [0.318, 4.396, 7.863], [6.604, 2.711, 9.059], [6.294, 5.914, 7.546], [6.56, 2.974, 14.493], [2.486, 3.882, 12.904], [0.259, 4.372, 6.236], [9.318, 0.576, 5.455], [8.103, 4.856, 12.208], [5.131, 6.697, 5.45], [8.486, 6.041, 11.144], [0.493, 5.079, 9.356], [10.098, 9.973, 12.397], [8.843, 1.992, 6.115], [10.344, 5.91, 5.833], [7.461, 5.685, 8.648], [9.013, 8.357, 6.095], [1.593, 8.544, 7.819], [6.856, 10.277, 10.084], [6.5, 4.325, 5.495], [5.789, 9.152, 9.583], [0.418, 8.793, 10.272], [5.953, 2.95, 6.096], [1.562, 8.07, 9.351], [5.981, 4.472, 14.538], [3.918, 0.04, 8.682], [1.311, 4.124, 10.405], [8.76, 3.452, 12.645], [4.287, 8.977, 8.999], [9.634, 3.344, 5.625], [9.035, 6.769, 6.297], [1.346, 0.962, 8.488], [1.222, 4.338, 12.034], [6.857, 6.819, 15.522], [6.416, 5.857, 5.916], [9.615, 5.362, 10.152], [2.049, 9.017, 6.337], [7.108, 1.12, 9.141], [10.226, 0.905, 8.518], [7.256, 6.357, 10.096], [4.352, 7.884, 7.788], [3.193, 3.701, 6.445], [1.314, 6.482, 9.28], [5.764, 5.58, 15.713], [0.735, 9.336, 5.479], [3.059, 8.424, 9.96], [4.192, 2.541, 18.719], [9.304, 1.963, 7.684], [6.446, 1.987, 11.725], [8.743, 6.346, 7.87], [9.842, 10.011, 7.792], [8.05, 2.297, 11.734], [4.4, 3.028, 5.532], [8.249, 9.524, 10.365], [3.531, 5.275, 6.926], [5.794, 2.83, 10.485], [10.378, 3.465, 12.571], [7.236, 1.981, 5.78], [2.794, 10.474, 6.444], [9.833, 9.723, 6.192], [7.792, 6.409, 5.342], [9.761, 9.922, 10.848], [8.941, 7.32, 11.916], [3.943, 6.858, 6.552], [9.962, 0.855, 10.095], [7.516, 4.09, 8.964], [6.123, 4.867, 17.122], [2.828, 7.73, 5.739], [3.059, 2.506, 7.567], [2.815, 0.906, 7.797], [6.235, 0.397, 11.472], [3.856, 0.857, 16.514], [7.42, 2.36, 18.204], [6.338, 2.095, 15.791], [0.446, 8.133, 19.05], [0.468, 5.484, 24.246], [9.427, 4.826, 16.428], [7.929, 4.383, 17.96], [0.424, 2.129, 19.912], [2.219, 8.149, 23.141], [7.467, 5.485, 24.246], [6.486, 10.128, 17.085], [2.056, 8.208, 14.301], [7.469, 6.737, 22.662], [1.241, 2.22, 17.945], [9.217, 8.148, 23.144], [6.257, 0.782, 19.748], [7.466, 4.013, 22.858], [5.714, 2.897, 23.148], [0.467, 9.263, 22.858], [9.216, 4.337, 24.673], [7.469, 0.232, 24.252], [7.465, 1.486, 22.67], [4.271, 6.174, 15.505], [0.468, 0.232, 24.252], [5.722, 9.585, 24.673], [2.217, 4.335, 24.676], [4.018, 8.861, 20.322], [2.217, 2.802, 20.918], [7.47, 9.266, 22.855], [4.076, -0.09, 19.043], [0.881, 8.573, 15.883], [8.335, 6.416, 18.119], [5.712, 1.529, 24.624], [5.668, 8.178, 20.994], [2.216, 6.777, 24.614], [0.401, 9.422, 20.552], [5.717, 6.78, 24.616], [3.966, 5.485, 24.244], [8.782, 6.831, 16.163], [3.964, 4.012, 22.856], [9.215, 9.584, 24.676], [9.219, 1.527, 24.624], [2.348, 0.455, 17.687], [9.34, 8.365, 21.094], [5.632, 1.269, 17.71], [2.215, 1.525, 24.627], [1.992, 7.142, 18.412], [5.715, 4.339, 24.67], [3.859, 1.68, 20.384], [7.324, 4.372, 19.846], [9.843, 3.602, 18.686], [2.215, 2.894, 23.151], [0.467, 6.736, 22.661], [3.968, 6.737, 22.66], [2.22, 9.583, 24.671], [5.513, 2.832, 21.089], [9.22, 6.778, 24.618], [1.87, 0.478, 19.884], [2.199, 8.394, 21.015], [0.467, 1.485, 22.669], [10.148, 7.22, 14.701], [1.318, 6.534, 16.608], [9.215, 2.897, 23.15], [0.768, 4.269, 17.328], [3.964, 1.486, 22.669], [5.72, 8.149, 23.142], [9.281, 2.764, 21.037], [3.97, 0.232, 24.251], [3.972, 9.265, 22.857], [3.894, 7.435, 18.995], [7.353, 2.351, 20.357], [0.467, 4.012, 22.859], [1.77, 3.911, 15.663], [8.192, 3.04, 14.149], [5.805, 2.301, 13.18], [1.654, 5.234, 18.884], [9.816, 0.431, 19.667], [2.475, 1.751, 14.248], [9.415, 8.688, 16.629], [8.93, 0.883, 16.375], [2.406, 8.879, 17.266], [4.774, 5.235, 20.242], [1.039, 0.127, 16.049], [2.279, 5.704, 14.564], [7.593, 8.892, 19.219], [1.114, 5.892, 12.486], [9.671, 5.675, 20.616], [0.29, 7.887, 12.75], [4.78, 8.86, 15.511]]}, "run_times": ["melt and quench of 2 cells with the learned potential PET-MAD, 64 runs (161 atoms): 4,298 to 8,013 s each on 4 vCPUs (AMD EPYC).", "r²SCAN relaxation, 128 runs (161 atoms): 317 to 2,439 s each on 16 vCPUs (AMD EPYC, Intel Xeon).", "HSE06 single point, 4 runs (161 atoms): 705 to 939 s each on 16 vCPUs (AMD EPYC, Intel Xeon)."]}